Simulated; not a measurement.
{"formula": "AcSbOSe2", "space_group": "P4/nmm", "property": "refractive index and optical absorption", "method": {"name": "r²SCAN with spin–orbit coupling, by independent particles, with the shift that would give HSE06's gap without the coupling, and without excitons, local fields or phonons", "program": "dft"}, "notes": ["Optical spectrum by independent particles, in the DFT code with r²SCAN and spin–orbit coupling, on the structure that r²SCAN+rVV10 relaxed, without excitons, local fields or phonons. Each transition is smeared by 0.1 eV, which limits how well an onset is placed.", "The remaining notes are on the crystal's structure and ground state.", "With spin–orbit coupling a gap in r²SCAN+rVV10 is usually too narrow, so it needn't be nearer the real one than the gap without."], "caution": "Some of these results are doubtful; see the notes after them.", "values": {"refractive_index_at_589_nm": null, "onset_of_direct_absorption_at_1_per_μm_eV": null}, "structure": {"origin_choice": 2, "cell": {"a": 4.153, "c": 14.542}, "sites": [["Ac", "2c", 0.25, 0.25, 0.0905], ["Sb", "2c", 0.25, 0.25, 0.6279], ["O", "2a", 0.75, 0.25, 0], ["Se", "2c", 0.25, 0.25, 0.3911], ["Se", "2c", 0.25, 0.25, 0.8015]], "relaxed_in": "r²SCAN+rVV10", "starting_structure": "a calculated one from the Alexandria database"}, "ground_state": {"method": "r²SCAN+rVV10", "program": "dft", "energy_above_hull_meV_per_atom": 0, "magnetic_order": "none"}, "notes_on_the_results": {"notes": ["Since the unshifted direct gap with the coupling is so narrow, none of the figures in these notes is given as a value.", "Every transition is moved up by 0.12 eV, which without the coupling would make the least direct gap 0.25 eV, as in HSE06. The coupling narrows r²SCAN's least direct gap by 0.10 eV, to 0.03 eV, which the shift makes 0.15 eV. It narrows r²SCAN's band gap by 0.10 eV, and the same change turns the 0.25 eV in HSE06 into 0.15 eV.", "Averaged over polarisations, absorption reaches 1 per μm (10⁴ cm⁻¹) at 0.21 eV, which is 0.06 eV above the band gap of 0.15 eV, and 10 per μm at 0.60 eV. At 589 nm (2.10 eV) it is 58 per μm.", "Some polarisation reaches 1 per μm at 0.20 eV, and at 1.12 eV all of them do, a spread of 0.92 eV. By axis, it is first reached at 0.20 eV across c and 1.12 eV along c.", "Up to 7 eV, the mean ε₂, smoothed by 0.1 eV, has peaks of 41 at 1.2 eV and 9.1 at 4.3 eV.", "With the ions held, the mean permittivity is 37.20 in the static limit, for a long-wave index of 6.10 and a birefringence of 4.206. At 589 nm the mean refractive index is 2.49 (2.60 across c and 3.03 along c), with a birefringence of 0.433. That photon's energy lies above the direct gap, so the index there is the real part of a complex one, and can change fast with the wavelength. The mean index doesn't rise from 656 nm to 486, where it is 2.74 and 1.63, so it has no Abbe number.", "Sunlight (AM1.5G) offers 69.0 mA/cm² above the band gap of 0.15 eV, of which a film 500 nm thick on a mirror, with no reflection at its front, absorbs 69.0. With only the radiative loss of a perfect absorber with that gap, the film's efficiency would be 0.5%.", "Without the coupling, by the same functional and shift, absorption would reach 1 per μm at 0.34 eV, which is 0.09 eV above its band gap of 0.25 eV; the spread between polarisations would be 1.14 eV; at 589 nm the absorption would be 63 per μm and the index 2.61; the film's efficiency would be 3.0%.", "Local fields would lower the index and the absorption most for light polarised perpendicular to its layers. The shift exceeds the unshifted direct gap with the coupling, so the strength of the absorption near the edge is uncertain. With the coupling the unshifted direct gap is under 0.15 eV. In this sum one k-point at so narrow a gap stands for its whole cell of the mesh, or is missed, so the absorption near the edge and the permittivity can be out several times over.", "The remaining notes are on the crystal's structure and ground state.", "In r²SCAN+rVV10, a gap as narrow as this crystal's is often half the real one, or less."], "on_the_method": {"known_error": "Our tests don't cover a spectrum that fails its checks."}}, "run_times": {"this_property": ["r²SCAN single point, 2 runs (10 atoms): 13 s (32 k-points) and 36 s (243 k-points) on 4 vCPUs (Intel Xeon).", "r²SCAN single point with band energies (10 atoms, 128 k-points, bands at 79 k-points): 13 s on 16 vCPUs (AMD EPYC).", "r²SCAN single point with band energies, 5 runs (10 atoms, 128 k-points): from 31 s (bands at 8 k-points) to 46 s (bands at 33 k-points) on 4 vCPUs (Intel Xeon), summing to 3.1 min.", "HSE06 single point with band energies, 4 runs (10 atoms, 98 k-points): from 43 s (bands at 4 k-points) to 58 s (bands at 17 k-points) on 32 vCPUs (Intel Xeon), summing to 3.3 min.", "r²SCAN+SOC single point with band energies (10 atoms, 64 k-points, with a search for the band edges over many further k-points): 3.1 min on 16 vCPUs (AMD EPYC).", "r²SCAN+SOC ground state and band symmetries (10 atoms, 72 k-points): 36 s on 16 vCPUs (AMD EPYC).", "r²SCAN+SOC single point with independent-particle optics (10 atoms, 200 k-points, 5,400-point k-mesh for the optics, 142 empty bands): 63 min on 32 vCPUs (Intel Xeon).", "r²SCAN single point with independent-particle optics (10 atoms, 200 k-points, 5,400-point k-mesh for the optics, 71 empty bands): 6.5 min on 16 vCPUs (Intel Xeon).", "r²SCAN single point with independent-particle optics (10 atoms, 144 k-points, 71 empty bands, k·p interpolation between the k-points): 37 min on 4 vCPUs (Intel Xeon).", "Together these used 41 vCPU-hours."]}}